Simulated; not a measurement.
{"formula": "Ti2NH", "space_group": "P3m1", "property": "Bader charges", "method": {"name": "r²SCAN, with Bader's analysis of the density", "program": "our DFT code", "known_error": "In our tests on over 100 crystals, our DFT code's and VASP's mean charges of an element differed by 0.01 e in the median, and by about 0.3 e at most, in perchlorates, where our DFT code's match a calculation with all the electrons."}, "notes": ["Sites are numbered by element in the order of the structure's list, and are given only where an element's atoms differ by 0.05 e or more.", "A Bader charge is not an oxidation state: in a salt it's usually smaller, and in an alloy it also counts how the atoms share the space.", "Our own script averages the atoms' charges, and gives any maximum of the density on a bond between two like atoms of a non-metal or metalloid to those atoms.", "Electrons between the atoms, as in an electride, count as an atom's unless the density has a maximum there."], "values": {"mean_charges_e": {"Ti": 1.36, "N": -1.87, "H": -0.82}, "charges_of_unlike_sites_e": {"Ti1": 1.25, "Ti2": 1.48}, "mean_basin_volumes_Å3": {"Ti": 10.4, "N": 11.3, "H": 6.1}, "electrons_outside_the_atoms_per_formula_unit": 0.04}, "structure": {"cell": {"a": 3.007, "c": 4.914}, "sites": [["Ti", "1a", 0, 0, 0], ["Ti", "1b", "1/3", "2/3", 0.4751], ["N", "1c", "2/3", "1/3", 0.2348], ["H", "1a", 0, 0, 0.6299]], "relaxed_in": "r²SCAN", "starting_structure": "a calculated one, made by putting other elements into a structure from the Materials Project or the Crystallography Open Database and relaxing it with the learned potential PET-OMat"}, "ground_state": {"method": "r²SCAN", "program": "our DFT code", "energy_above_hull_meV_per_atom": 0, "magnetic_order": "none"}, "notes_on_the_results": {"notes": ["The density has maxima away from the nuclei, whose 0.04 electrons per formula unit belong to no atom."]}, "run_times": {"this_property": ["Our DFT code, r²SCAN single point with Bader charges (4 atoms, 6,776 k-points): 18 s on 4 vCPUs (Intel Xeon)."]}}